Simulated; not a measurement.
{"formula": "Tb2TiO5", "space_group": "Pnma", "property": "elastic stiffness", "method": {"name": "r²SCAN, from the stresses under strains of about 1% with the atoms relaxed, at 0 K", "program": "our DFT code", "known_error": "In our tests of r²SCAN on semiconductors and insulators without moments, the bulk modulus was typically 6% from the measured one (167 crystals), and the shear modulus 4%, mostly too high (57)."}, "notes": ["The constants are the independent ones, in Voigt's notation, with x along a and y in the plane of a and b.", "The first three moduli are a polycrystal's, as Hill's means of Reuss's and Voigt's bounds, and they give the sound speeds and the Debye temperature. The hydrostatic bulk modulus is a single crystal's, in the limit of zero pressure. The minimum conductivity is Cahill's estimate of what vibrations alone would carry in the same solid fully disordered, at high temperature, and isn't the crystal's.", "An elastically stable crystal can still have unstable vibrations.", "With 4f held in the core, any softening from those electrons' order or their response to a strain is left out. In our tests on 19 such crystals of trivalent lanthanides, eight of them elements, the bulk modulus was typically 4% from the measured one.", "The remaining notes are on the crystal's structure and ground state.", "Tb is calculated as trivalent, with its 4f electrons held in the core, so their moment and levels are left out. Its PAW file is pslibrary's, regenerated with an added f projector that was set by agreement with VASP.", "Tb's filled 4f level can really lie above the anions' bands, and narrow the gap greatly.", "The gap in r²SCAN is usually too narrow, unless a real 4f level lies inside it."], "caution": "The crystal's structure or ground state is in some doubt; see the notes after the results.", "values": {"bulk_modulus_GPa": 150, "shear_modulus_GPa": 71.4, "young_modulus_GPa": 185, "poisson_ratio": 0.29, "elastically_stable": true, "elastic_constants_GPa": {"C11": 212, "C12": 95.6, "C13": 105, "C22": 257, "C23": 123, "C33": 243, "C44": 100, "C55": 60.5, "C66": 73.8}, "density_g_per_cm3": 6.83, "hydrostatic_bulk_modulus_GPa": 149, "bulk_modulus_bounds_GPa": [149, 151], "shear_modulus_bounds_GPa": [70.0, 72.7], "universal_anisotropy_index": 0.21, "bulk_over_shear_modulus": 2.1, "young_moduli_along_x_y_z_GPa": [157, 184, 164], "linear_compressibilities_along_x_y_z_per_TPa": [2.92, 1.9, 1.89], "longitudinal_sound_speed_km_per_s": 5.99, "transverse_sound_speed_km_per_s": 3.23, "mean_sound_speed_km_per_s": 3.61, "debye_temperature_K": 451, "minimum_lattice_thermal_conductivity_W_per_m_K": 1.2}, "structure": {"cell": {"a": 10.381, "b": 3.704, "c": 11.275}, "sites": [["Tb", "4c", 0.1145, 0.25, 0.2233], ["Tb", "4c", 0.1367, 0.25, 0.5558], ["Ti", "4c", 0.1745, 0.25, 0.8802], ["O", "4c", 0.008, 0.25, 0.8455], ["O", "4c", 0.2238, 0.25, 0.0419], ["O", "4c", 0.257, 0.25, 0.7298], ["O", "4c", 0.2643, 0.25, 0.3829], ["O", "4c", 0.4933, 0.25, 0.1049]], "relaxed_in": "r²SCAN", "starting_structure": "a calculated one from the Materials Project"}, "ground_state": {"method": "r²SCAN", "program": "our DFT code", "energy_above_hull_meV_per_atom": 0, "magnetic_order_without_4f_moments": "none"}, "notes_on_the_results": {"notes": ["The remaining notes are on the crystal's structure and ground state.", "Learned potentials relaxed some other structures of this formula and put them higher, and DFT didn't calculate them, so one may still be lower."]}, "run_times": {"this_property": ["Our DFT code, r²SCAN relaxation in a fixed cell for the elastic constants, 7 runs (32 atoms, 60 k-points): from 15 s (2 steps) to 42 s (6 steps) on 16 vCPUs (AMD EPYC), summing to 4.0 min."]}}